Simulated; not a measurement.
{"formula": "Nb5Ru6Pd", "space_group": "Immm", "property": "relaxed structure and formation energy", "method": {"name": "r²SCAN", "program": "dft", "known_error": "On alloys and other crystals with few anions or none in our tests, it missed measured formation enthalpies by 0.05 eV per atom and volumes by 1.5% on average. Its competing phases and elements may have used any of our builds. Put on one zero, their energies agreed within 0.13 meV per atom in nine of ten, but about one magnetic run in fifty ended in another state."}, "notes": ["A learned potential took the relaxation's first steps, and DFT finished it. No distortion of lower symmetry was looked for, except any that an order of spins or orbitals brings, so the crystal may be unstable against one.", "The hull is built from a list of measured and predicted phases of these elements, in the same method. Most of those were relaxed by a learned potential and then loosely by DFT, which in a few left the potential's cell as it was.", "In our tests the cohesive energies of 22 transition metals missed by 0.4 eV per atom on average, and a compound carries its elements' errors in proportion.", "The states at the Fermi level are averaged over about 0.1 eV.", "A label such as Nb1 counts that element's sites, in the structure's order.", "The formation energy is relative to bcc Nb, hcp Ru and fcc Pd (ferromagnetic in r²SCAN, unlike the real metal; the moments lower that metal by about 10 meV per Pd atom).", "Our list of phases has no other structure of this formula, so none was compared."], "structure": {"cell": {"a": 4.324, "b": 6.74, "c": 12.814}, "sites": [["Nb", "2a", 0, 0, 0], ["Nb", "4i", 0, 0, 0.3571], ["Nb", "4j", 0.5, 0, 0.1793], ["Ru", "4h", 0, 0.2791, 0.5], ["Ru", "8l", 0, 0.23, 0.1702], ["Pd", "2d", 0.5, 0, 0.5]], "relaxed_in": "r²SCAN", "before_relaxation": {"source": "a calculated one from the Alexandria database", "space_group": "Immm", "cell": {"a": 4.34, "b": 6.83, "c": 12.886}, "sites": [["Nb", "2a", 0, 0, 0], ["Nb", "4i", 0, 0, 0.3563], ["Nb", "4j", 0.5, 0, 0.1795], ["Ru", "4h", 0, 0.2782, 0.5], ["Ru", "8l", 0, 0.2314, 0.1699], ["Pd", "2d", 0.5, 0, 0.5]]}}, "values": {"formation_energy_eV_per_atom": -0.271, "energy_above_hull_meV_per_atom": 46, "cohesive_energy_eV_per_atom": 6.44, "band_gap_eV": 0.0, "states_at_fermi_level_per_eV_per_atom": 0.72, "unenhanced_sommerfeld_coefficient_mJ_per_K2_per_mol_of_atoms": 1.69, "density_g_per_cm3": 10.47, "volume_Å3_per_atom": 15.56, "magnetic_order": "none", "dimensions_of_bonding": 3, "is_polar": false, "nearest_neighbours_Å": {"Nb–Ru": 2.63, "Nb–Pd": 2.83}, "neighbours": {"Nb1": "8 Ru (4 at 2.63 and 4 at 2.68 Å) and 4 Nb at 3.16 Å", "Nb2": "8 Ru (2 at 2.63 and 6 at 2.85 Å), 2 Pd at 2.83 Å and 4 Nb (2 at 3.14 and 2 at 3.40 Å)", "Nb3": "8 Ru (2 at 2.65, 4 at 2.66 and 2 at 2.74 Å) and 6 Nb (2 at 3.14, 2 at 3.16 and 2 at 3.40 Å)", "Ru1": "6 Nb (4 at 2.63 and 2 at 2.74 Å), 2 Pd at 2.87 Å and 5 Ru (1 at 2.98 and 4 at 3.07 Å)", "Ru2": "7 Nb at 2.65 to 2.85 Å, 1 Pd at 2.84 Å and 5 Ru (2 at 2.99, 2 at 3.07 and 1 at 3.10 Å)", "Pd": "4 Nb at 2.83 Å and 8 Ru (4 at 2.84 and 4 at 2.87 Å) [cuboctahedron]"}, "lowest_mixture_of_other_formulas": [{"formula": "Nb3Ru5", "space_group": "Pbam", "share_of_atoms": 0.5, "formation_energy_eV_per_atom": -0.292, "structure_is_from": "our own calculations"}, {"formula": "NbRu", "space_group": "Immm", "share_of_atoms": 0.375, "formation_energy_eV_per_atom": -0.309, "structure_is_by_analogy": true}, {"formula": "NbPd2", "space_group": "Immm", "share_of_atoms": 0.125, "formation_energy_eV_per_atom": -0.436, "structure_is_from": "the Materials Project"}], "energy_above_that_mixture_meV_per_atom": 46}, "notes_on_the_results": {"notes": ["No lower state came from starting with parallel or opposed spins."]}, "run_times": {"relaxation_and_ground_state": ["The learned potential PET-MAD, first guess at the structure, which DFT may not use (12 atoms): 11 s on 4 vCPUs (Intel Xeon).", "r²SCAN single point, 8 runs (12 atoms): from 12 s (48 k-points, spin-polarised) to 40 s (192 k-points, spin-polarised, light settings) on 4 vCPUs (AMD EPYC), summing to 3.6 min.", "r²SCAN single point, 3 runs (spin-polarised, light settings): from 14 s (12 atoms, 192 k-points) to 27 s (24 atoms, 96 k-points) on 16 vCPUs (AMD EPYC), summing to 66 s.", "r²SCAN relaxation, 2 runs (12 atoms, 5 steps): 10 s (192 k-points) and 22 s (480 k-points) on 16 vCPUs (AMD EPYC).", "r²SCAN single point with band energies (12 atoms, 243 k-points, bands at 193 k-points): 21 s on 16 vCPUs (AMD EPYC).", "Together these used 47 vCPU-minutes."]}}